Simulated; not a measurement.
{"material": "amorphous Ta₀.₈Nb₀.₂O₁.₅₂N₀.₆₅ on monolayer MoS₂", "family": "amorphous insulators on monolayer channels", "design": {"channel": "MoS2", "host": "Ta", "guest": "Nb", "share": 0.2, "nitrogen": 0.3}, "what": "one periodic stack of amorphous Ta₀.₈Nb₀.₂O₁.₅₂N₀.₆₅ and monolayer MoS₂, with two interfaces", "formula": "Mo12Nb7Ta28H8N23O57S24", "method": "A stack is periodic, with one perfect trigonal prismatic sheet of 12 formula units between the two faces of a film of the insulator. The film was melted and quenched alone by the learned potential PET-MAD, with every mass set to 25 u, and four hydrogens on each face, which extra anions balance (two H₂O in an oxide). Restraints kept it within 21 Å, the anions apart, and each hydrogen on an anion near its face. That potential, with D3's dispersion, laid the sheet on the film and set the stack's height. Then r²SCAN+rVV10 relaxed its atoms for up to about eight steps at Γ, and r²SCAN at one other k-point lined up the sheet and the film's middle by the potentials at their atoms. The insulator's edges are medians over 6 cells of the glass alone, which PET-MAD quenched and r²SCAN relaxed. They are from PBE0 with 1/ε∞ of exact exchange, in one snapshot of PET-MAD's zero-point and 300 K vibrations. The sheet is cut from the 2H crystal, as r²SCAN+rVV10 relaxes that. Its edges are the free sheet's in HSE06, each moved as spin–orbit coupling moves r²SCAN's. The code is our DFT code, but for the crystal, the spin–orbit shifts and the glass's ε∞, which are VASP's.", "check_against_measurements": {"summary": "This method failed its check, against 20 barriers for holes by photoemission on MoS₂ and WS₂ of one or more layers. A change of insulator was 1.31 eV off (root mean square), where 0.5 was allowed and predicting no change gives 1.28. The values were 1.0 eV off, and the worst, one each of TiO₂ and ZnO, 2.5 eV. Three changes of channel on silica were 0.95 eV off, against 0.57. Six conduction edges by internal photoemission were from 0.4 eV too low to 1.4 eV too high. These figures are from before hydrogen was tethered to the anions in the melt. The channel's gap, which the barrier for electrons subtracts, is unchecked, as are the density, the permittivity and the bonds.", "properties": {}}, "caveats": ["The barriers rest on the dipoles of the film's faces, which the potential and the assumed amount of hydrogen set, and the standard errors leave that out. The potential feels no long-range field, and nothing keeps a film unpolarised. So a stack's barriers are for the film's middle, between faces whose own can differ by 2 eV. An insulator that is grown on a sheet may meet it quite differently, and its screening of the sheet's gap isn't included.", "A stack has a gap if r²SCAN gives it over 0.3 eV at its one k-point. The others are averaged in, and the mean is unsound if they are the majority.", "By our own rule, a cell is partly crystallised if its cations' strongest Bragg peak is over half a perfect crystal's. Glassy ones have 0.15 to 0.4 of it, and some lie between.", "The hybrid's gaps of these glasses can miss those of real films by about 2 eV either way. Silica's is 9.9 eV against a measured 8.9 (Afanas'ev and Stesmans, 2000).", "The quick quench leaves defects in some films, such as molecules of water, or silicon with under four anions."], "this_stack": {"electron_barrier_ev": 1.101, "hole_barrier_ev": 0.452, "r2scan_gap_at_one_k_point_ev": 1.855}, "mean_of_all_stacks": {"electron_barrier_ev": 0.465, "hole_barrier_ev": 1.091, "percent_with_a_gap": 100.0}, "partly_crystallised": false, "strongest_bragg_peak_of_the_cations": 0.223, "closest_pair_across_without_hydrogen": {"atoms": "S–O", "angstrom": 2.93}, "hydrogens_on_no_anion": 0, "oxygens_with_two_or_more_hydrogens": 1, "quench_ps": 13.8, "structure_from_learned_potential": {"lattice_angstrom": [[11.0, 0.0, 0.0], [-5.5, 9.526, 0.0], [0.0, 0.0, 24.926]], "sites_fractional": [["Mo", 0.1578, 0.6399, 0.0564], ["S", 0.825, 0.307, 0.9946], ["S", 0.8245, 0.3077, 0.1195], ["Mo", 0.3257, 0.9744, 0.0561], ["S", 0.991, 0.6395, 0.9938], ["S", 0.9915, 0.64, 0.1188], ["Mo", 0.1577, 0.1393, 0.057], ["S", 0.8239, 0.8075, 0.9949], ["S", 0.8259, 0.8068, 0.1199], ["Mo", 0.3258, 0.4747, 0.0575], ["S", 0.9885, 0.1381, 0.996], ["S", 0.9923, 0.1408, 0.1201], ["Mo", 0.4922, 0.8074, 0.0572], ["S", 0.1584, 0.4723, 0.9947], ["S", 0.1585, 0.4748, 0.1194], ["Mo", 0.4946, 0.3073, 0.0575], ["S", 0.1582, 0.9743, 0.9938], ["S", 0.158, 0.9718, 0.1178], ["Mo", 0.6589, 0.6406, 0.0574], ["S", 0.3287, 0.3084, 0.9966], ["S", 0.3261, 0.3063, 0.119], ["Mo", 0.8244, 0.9731, 0.0582], ["S", 0.4925, 0.6406, 0.9951], ["S", 0.4923, 0.6413, 0.1198], ["Mo", 0.658, 0.1408, 0.0571], ["S", 0.3257, 0.807, 0.9943], ["S", 0.3243, 0.8076, 0.1187], ["Mo", 0.825, 0.4738, 0.0568], ["S", 0.4932, 0.1416, 0.9945], ["S", 0.4911, 0.1397, 0.1194], ["Mo", 0.991, 0.806, 0.0562], ["S", 0.6591, 0.4749, 0.9949], ["S", 0.6598, 0.4747, 0.1198], ["Mo", 0.9909, 0.3065, 0.0574], ["S", 0.6599, 0.9746, 0.9954], ["S", 0.6576, 0.9745, 0.1199], ["O", 0.0299, 0.74, 0.7456], ["O", 0.7901, 0.5938, 0.4377], ["O", 0.7284, 0.7195, 0.6578], ["O", 0.262, 0.4518, 0.4434], ["N", 0.3013, 0.6871, 0.2843], ["Nb", 0.2108, 0.0478, 0.4689], ["Ta", 0.2326, 0.4676, 0.2877], ["O", 0.6481, 0.2297, 0.8185], ["O", 0.6882, 0.8979, 0.8076], ["O", 0.7558, 0.7553, 0.5051], ["O", 0.6668, 0.1007, 0.6308], ["N", 0.2361, 0.279, 0.5902], ["O", 0.4611, 0.2073, 0.5993], ["Ta", 0.2208, 0.5604, 0.8019], ["N", 0.5172, 0.5051, 0.72], ["O", 0.1563, 0.3265, 0.3439], ["O", 0.6494, 0.9079, 0.4949], ["Ta", 0.0056, 0.139, 0.3767], ["Ta", 0.5636, 0.7174, 0.5275], ["Ta", 0.1624, 0.4107, 0.6106], ["O", 0.9073, 0.047, 0.5406], ["N", 0.9817, 0.2544, 0.4493], ["N", 0.0636, 0.4575, 0.2652], ["N", 0.1992, 0.0797, 0.2361], ["N", 0.2512, 0.394, 0.7916], ["Ta", 0.4983, 0.8381, 0.7896], ["O", 0.8826, 0.515, 0.8179], ["O", 0.051, 0.6541, 0.3484], ["O", 0.7897, 0.5508, 0.7197], ["N", 0.649, 0.0726, 0.4304], ["O", 0.6982, 0.3201, 0.3889], ["Ta", 0.7119, 0.6828, 0.305], ["O", 0.7739, 0.2066, 0.5334], ["Nb", 0.0549, 0.0834, 0.5892], ["N", 0.8596, 0.3432, 0.73], ["O", 0.5131, 0.7678, 0.7183], ["Nb", 0.6314, 0.412, 0.6767], ["O", 0.2119, 0.9205, 0.3383], ["Ta", 0.476, 0.9109, 0.4634], ["N", 0.8771, 0.8407, 0.7529], ["O", 0.0134, 0.4386, 0.6466], ["Ta", 0.8605, 0.0118, 0.7708], ["O", 0.5151, 0.3942, 0.4088], ["O", 0.8692, 0.1857, 0.3452], ["N", 0.3225, 0.9667, 0.4521], ["O", 0.3083, 0.7593, 0.818], ["O", 0.7413, 0.3525, 0.6344], ["O", 0.4374, 0.6349, 0.8145], ["N", 0.2674, 0.0402, 0.7374], ["Ta", 0.1092, 0.6462, 0.2797], ["O", 0.6604, 0.5904, 0.8223], ["O", 0.8294, 0.0869, 0.7082], ["Ta", 0.0954, 0.2537, 0.832], ["O", 0.3537, 0.2282, 0.4969], ["O", 0.5225, 0.9123, 0.8746], ["N", 0.0069, 0.0212, 0.3245], ["Ta", 0.3372, 0.386, 0.3915], ["O", 0.5002, 0.9976, 0.7653], ["Nb", 0.1201, 0.9434, 0.7865], ["O", 0.1416, 0.6376, 0.4445], ["O", 0.1535, 0.2344, 0.9004], ["O", 0.4092, 0.7266, 0.4983], ["Ta", 0.991, 0.5532, 0.7053], ["Ta", 0.4684, 0.4763, 0.7924], ["Ta", 0.8493, 0.6655, 0.8009], ["N", 0.3868, 0.808, 0.3947], ["O", 0.9879, 0.6722, 0.648], ["O", 0.5609, 0.1719, 0.3121], ["Ta", 0.841, 0.2386, 0.6632], ["Ta", 0.4545, 0.7526, 0.3324], ["Ta", 0.1865, 0.8001, 0.4038], ["O", 0.5574, 0.7491, 0.5982], ["N", 0.8898, 0.1752, 0.8195], ["O", 0.4921, 0.0157, 0.5339], ["Nb", 0.6029, 0.1712, 0.5735], ["O", 0.8846, 0.7746, 0.2753], ["Ta", 0.7337, 0.4139, 0.458], ["Ta", 0.5512, 0.326, 0.339], ["O", 0.6042, 0.9493, 0.3244], ["O", 0.4862, 0.5182, 0.523], ["Ta", 0.8509, 0.795, 0.4399], ["N", 0.0494, 0.8578, 0.4361], ["O", 0.1311, 0.005, 0.5376], ["N", 0.0614, 0.0852, 0.7943], ["N", 0.1581, 0.5779, 0.7351], ["O", 0.5431, 0.467, 0.6207], ["N", 0.012, 0.9598, 0.6445], ["O", 0.2967, 0.4082, 0.2285], ["O", 0.1876, 0.1735, 0.4143], ["Ta", 0.0965, 0.455, 0.4721], ["N", 0.5969, 0.7395, 0.2709], ["O", 0.1018, 0.7842, 0.2378], ["Ta", 0.4223, 0.3393, 0.5602], ["O", 0.4424, 0.3011, 0.8118], ["Nb", 0.8252, 0.1089, 0.4863], ["O", 0.9885, 0.2159, 0.6255], ["O", 0.9763, 0.7951, 0.8469], ["Ta", 0.6813, 0.1245, 0.3576], ["O", 0.8814, 0.9874, 0.4285], ["Nb", 0.4249, 0.1241, 0.7823], ["Ta", 0.8344, 0.3209, 0.8069], ["Ta", 0.9131, 0.7829, 0.6804], ["O", 0.3688, 0.2791, 0.327], ["O", 0.0606, 0.4315, 0.8428], ["N", 0.144, 0.4712, 0.5442], ["O", 0.3304, 0.5434, 0.6442], ["O", 0.6257, 0.3424, 0.5213], ["O", 0.9028, 0.4394, 0.4755], ["O", 0.539, 0.2588, 0.7164], ["Ta", 0.0918, 0.9307, 0.2868], ["O", 0.7301, 0.7447, 0.376], ["N", 0.4051, 0.5539, 0.3459], ["Ta", 0.5263, 0.6456, 0.6689], ["O", 0.6532, 0.4858, 0.2961], ["N", 0.2788, 0.0114, 0.8379], ["H", 0.3898, 0.4204, 0.2281], ["H", 0.2144, 0.1782, 0.2373], ["H", 0.6291, 0.8151, 0.2422], ["H", 0.2594, 0.071, 0.2074], ["H", 0.6067, 0.9404, 0.8953], ["H", 0.2741, 0.9982, 0.8783], ["H", 0.4421, 0.8657, 0.8981], ["H", 0.2423, 0.2603, 0.9172]]}, "structure_after_r2scan": {"lattice_angstrom": [[11.0, 0.0, 0.0], [-5.5, 9.526, 0.0], [0.0, 0.0, 24.926]], "sites_fractional": [["Mo", 0.1636, 0.5925, 0.0573], ["S", 0.8306, 0.2588, 0.9947], ["S", 0.8314, 0.2596, 0.1203], ["Mo", 0.3311, 0.9263, 0.0574], ["S", 0.9971, 0.5923, 0.9945], ["S", 0.9975, 0.5923, 0.1201], ["Mo", 0.1637, 0.0922, 0.0576], ["S", 0.8305, 0.7594, 0.9951], ["S", 0.8315, 0.7584, 0.1208], ["Mo", 0.3307, 0.4268, 0.0576], ["S", 0.9957, 0.0904, 0.9954], ["S", 0.9983, 0.0931, 0.1208], ["Mo", 0.4975, 0.7591, 0.0579], ["S", 0.1638, 0.4262, 0.9949], ["S", 0.1631, 0.4261, 0.1199], ["Mo", 0.4987, 0.2596, 0.0579], ["S", 0.1641, 0.926, 0.9946], ["S", 0.1638, 0.9248, 0.1195], ["Mo", 0.6643, 0.5927, 0.0578], ["S", 0.3326, 0.2596, 0.9958], ["S", 0.3313, 0.2602, 0.1198], ["Mo", 0.8313, 0.9254, 0.0585], ["S", 0.4979, 0.5931, 0.995], ["S", 0.4973, 0.5925, 0.1205], ["Mo", 0.6644, 0.0928, 0.0579], ["S", 0.3313, 0.7596, 0.9948], ["S", 0.3301, 0.759, 0.1203], ["Mo", 0.8312, 0.426, 0.0575], ["S", 0.4983, 0.0933, 0.9951], ["S", 0.4973, 0.0923, 0.1206], ["Mo", 0.9973, 0.7586, 0.0573], ["S", 0.6645, 0.4263, 0.995], ["S", 0.6652, 0.4263, 0.1205], ["Mo", 0.9973, 0.2587, 0.0574], ["S", 0.6655, 0.926, 0.9958], ["S", 0.6639, 0.9257, 0.1208], ["O", 0.0351, 0.7646, 0.7413], ["O", 0.7902, 0.6135, 0.4353], ["O", 0.7273, 0.7348, 0.6562], ["O", 0.2609, 0.4682, 0.4456], ["N", 0.2951, 0.7011, 0.2866], ["Nb", 0.21, 0.0639, 0.4695], ["Ta", 0.2301, 0.4826, 0.2888], ["O", 0.6593, 0.2587, 0.8223], ["O", 0.6888, 0.91, 0.8072], ["O", 0.754, 0.7746, 0.5027], ["O", 0.6626, 0.1132, 0.6295], ["N", 0.2354, 0.2954, 0.5899], ["O", 0.4658, 0.2336, 0.6024], ["Ta", 0.2183, 0.5719, 0.8033], ["N", 0.5166, 0.5206, 0.7211], ["O", 0.1559, 0.3404, 0.3452], ["O", 0.6484, 0.9301, 0.497], ["Ta", 0.0027, 0.1541, 0.3765], ["Ta", 0.563, 0.7368, 0.5274], ["Ta", 0.1576, 0.424, 0.6121], ["O", 0.9121, 0.0663, 0.5398], ["N", 0.9777, 0.2703, 0.448], ["N", 0.0597, 0.4726, 0.2679], ["N", 0.1953, 0.088, 0.2328], ["N", 0.2503, 0.4071, 0.7922], ["Ta", 0.498, 0.8499, 0.7888], ["O", 0.9137, 0.5439, 0.7987], ["O", 0.0351, 0.652, 0.3545], ["O", 0.7833, 0.5645, 0.7178], ["N", 0.6462, 0.0842, 0.4286], ["O", 0.694, 0.3329, 0.3912], ["Ta", 0.7104, 0.7087, 0.3009], ["O", 0.7717, 0.2254, 0.5328], ["Nb", 0.0573, 0.0991, 0.5895], ["N", 0.8516, 0.3462, 0.7293], ["O", 0.5087, 0.7783, 0.7185], ["Nb", 0.6263, 0.4228, 0.6754], ["O", 0.1963, 0.9067, 0.3316], ["Ta", 0.4743, 0.9309, 0.4634], ["N", 0.8707, 0.8472, 0.7518], ["O", 0.0084, 0.4483, 0.649], ["Ta", 0.8584, 0.0211, 0.7688], ["O", 0.5163, 0.4157, 0.4101], ["O", 0.8678, 0.1965, 0.3422], ["N", 0.3215, 0.9856, 0.4497], ["O", 0.3074, 0.7721, 0.8169], ["O", 0.7398, 0.3657, 0.6337], ["O", 0.4359, 0.6468, 0.8174], ["N", 0.2772, 0.061, 0.7395], ["Ta", 0.101, 0.6586, 0.2851], ["O", 0.6635, 0.5993, 0.8237], ["O", 0.8272, 0.0955, 0.7069], ["Ta", 0.0957, 0.2629, 0.8314], ["O", 0.3514, 0.2471, 0.4963], ["O", 0.5234, 0.9202, 0.8756], ["N", 0.0111, 0.0286, 0.3284], ["Ta", 0.3338, 0.3979, 0.3945], ["O", 0.5059, 0.0155, 0.7691], ["Nb", 0.1247, 0.9571, 0.7849], ["O", 0.1398, 0.6572, 0.4488], ["O", 0.1575, 0.2427, 0.9006], ["O", 0.4088, 0.746, 0.4978], ["Ta", 0.9863, 0.5638, 0.7101], ["Ta", 0.4697, 0.492, 0.7936], ["Ta", 0.8487, 0.6828, 0.7969], ["N", 0.3797, 0.8242, 0.3953], ["O", 0.9823, 0.6772, 0.6491], ["O", 0.568, 0.198, 0.311], ["Ta", 0.8388, 0.25, 0.6621], ["Ta", 0.4477, 0.7653, 0.334], ["Ta", 0.1788, 0.8099, 0.4043], ["O", 0.5554, 0.7663, 0.5981], ["N", 0.8928, 0.1888, 0.8152], ["O", 0.4877, 0.0379, 0.5328], ["Nb", 0.6017, 0.19, 0.574], ["O", 0.8741, 0.8094, 0.2656], ["Ta", 0.7315, 0.4339, 0.4583], ["Ta", 0.5556, 0.3497, 0.3398], ["O", 0.5971, 0.9638, 0.324], ["O", 0.4856, 0.5368, 0.5239], ["Ta", 0.8487, 0.8129, 0.4377], ["N", 0.0487, 0.8769, 0.4351], ["O", 0.1341, 0.0202, 0.5388], ["N", 0.0605, 0.0949, 0.7934], ["N", 0.1564, 0.5868, 0.7359], ["O", 0.5358, 0.4867, 0.6222], ["N", 0.0154, 0.9747, 0.6456], ["O", 0.2948, 0.4227, 0.229], ["O", 0.1837, 0.1907, 0.4155], ["Ta", 0.0932, 0.4706, 0.4727], ["N", 0.582, 0.7519, 0.2695], ["O", 0.0715, 0.7743, 0.2387], ["Ta", 0.4214, 0.3581, 0.5599], ["O", 0.4405, 0.3162, 0.8151], ["Nb", 0.8242, 0.125, 0.4874], ["O", 0.9899, 0.2279, 0.6266], ["O", 0.9782, 0.8046, 0.8444], ["Ta", 0.68, 0.1399, 0.3559], ["O", 0.8768, 0.005, 0.4282], ["Nb", 0.4309, 0.1426, 0.7859], ["Ta", 0.8431, 0.3386, 0.8063], ["Ta", 0.9131, 0.794, 0.6778], ["O", 0.3709, 0.2951, 0.3292], ["O", 0.0582, 0.4412, 0.8453], ["N", 0.1351, 0.4807, 0.5449], ["O", 0.3279, 0.5561, 0.6444], ["O", 0.6238, 0.3617, 0.5218], ["O", 0.8992, 0.4557, 0.4753], ["O", 0.5413, 0.2774, 0.7191], ["Ta", 0.0828, 0.9396, 0.2831], ["O", 0.7316, 0.7668, 0.3726], ["N", 0.3983, 0.5673, 0.3474], ["Ta", 0.5245, 0.6571, 0.6676], ["O", 0.6536, 0.5111, 0.2969], ["N", 0.2802, 0.0245, 0.8389], ["H", 0.3904, 0.4409, 0.2323], ["H", 0.2124, 0.1877, 0.2348], ["H", 0.6097, 0.8289, 0.2416], ["H", 0.2678, 0.0829, 0.2093], ["H", 0.6064, 0.9341, 0.8944], ["H", 0.2647, 0.9967, 0.8783], ["H", 0.4428, 0.8656, 0.8983], ["H", 0.2425, 0.2377, 0.9027]]}, "definitions": "The barrier for holes is the channel's valence edge less the insulator's, and that for electrons is the insulator's conduction edge less the channel's. By our own rule, the glass's valence edge passes over one filled level for every 20 anions, which in oxides usually puts it 0.2 to 0.7 eV under the highest, and with nitrogen can put it further. Its conduction edge passes over up to as many empty levels that are spread over fewer than ten atoms.", "run_times": ["r²SCAN and HSE06 on the channel in our DFT code, 2 runs (3 to 12 atoms): 8 to 30 s each on 16 vCPUs (AMD EPYC, Intel Xeon).", "melt, quench and vibrations of the glass with PET-MAD, 6 runs (95 atoms): 1,629 to 1,989 s each on 4 vCPUs (AMD EPYC).", "r²SCAN relaxation of the glass in our DFT code, 6 runs (95 atoms): 158 to 408 s each on 16 vCPUs (AMD EPYC, Intel Xeon).", "levels of the glass in our DFT code, once with HSE06 and twice with dielectric-dependent PBE0, 6 runs (95 atoms): 181 to 330 s each on 16 vCPUs (AMD EPYC, Intel Xeon).", "melt and quench of the film with PET-MAD, 16 runs (123 atoms): 749 to 2,502 s each on 4 vCPUs (AMD EPYC, Intel Xeon).", "relaxation of the sheet on the film with PET-MAD and D3, 16 runs (159 atoms): 162 to 1,075 s each on 4 vCPUs (AMD EPYC, Intel Xeon).", "r²SCAN+rVV10 relaxation of the stack in our DFT code, 16 runs (159 atoms): 79 to 148 s each on 16 vCPUs (AMD EPYC, Intel Xeon)."]}